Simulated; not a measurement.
{"formula": "CsCa(NO2)3", "space_group": "R3", "property": "electronic permittivity and Born charges", "method": {"name": "HSE06 perturbation theory, with the ions held, on the structure from r²SCAN", "program": "dft", "known_error": "In our tests of HSE06 on 19 crystals without moments, the electronic permittivity was typically 2% from the measured one, and at worst 35% too low."}, "notes": ["The indices and the reflectance, at normal incidence, hold well below the gap and above the vibrations, and the polarisability is by Clausius and Mossotti's relation. A single permittivity is a mean over directions, and the single index and the reflectance follow from the mean electronic permittivity. The principal indices are listed lowest first, and the birefringence is their spread.", "Tensors have x along a and y in the plane of a and b, and a Born tensor is that of the atom at its site's listed position, with a row for each direction of the field. An element's sites are numbered in the structure's order.", "The structure's stability wasn't tested in HSE06.", "The remaining notes are on the crystal's structure and ground state.", "The gap in r²SCAN is typically 20 to 30% too narrow, by our tests."], "structure": {"cell": {"a": 7.803, "c": 9.616}, "sites": [["Cs", "3a", 0, 0, 0], ["Ca", "3a", 0, 0, 0.4661], ["N", "9b", 0.1744, 0.7939, 0.3122], ["O", "9b", 0.0088, 0.7756, 0.2835], ["O", "9b", 0.104, 0.3608, 0.4178]], "relaxed_in": "r²SCAN", "starting_structure": "a calculated one from the Materials Project"}, "values": {"electronic_permittivity": 2.41, "refractive_index": 1.55, "principal_refractive_indices": [1.547, 1.547, 1.56], "birefringence": 0.013, "reflectance_below_the_gap": 0.047, "electronic_polarisability_Å3_per_formula_unit": 12.9, "electronic_permittivity_tensor": [[2.39, 0, 0], [0, 2.39, 0], [0, 0, 2.43]], "born_charges_e": [{"site": "Cs", "mean": 1.38, "tensor": [[1.37, 0, 0], [0, 1.37, 0], [0, 0, 1.41]]}, {"site": "Ca", "mean": 2.13, "tensor": [[2.15, -0.01, 0], [0.01, 2.15, 0], [0, 0, 2.1]]}, {"site": "N", "mean": 0.93, "tensor": [[1.42, 0.59, 1.02], [0.62, 0.36, 0.71], [1.0, 0.76, 1.0]]}, {"site": "O1", "mean": -1.05, "tensor": [[-1.75, 0.05, -0.04], [-0.48, -0.62, -0.23], [-0.79, -0.22, -0.78]]}, {"site": "O2", "mean": -1.05, "tensor": [[-1.06, -0.12, 0.89], [0.38, -0.7, -0.38], [0.58, 0.31, -1.39]]}]}, "ground_state": {"method": "r²SCAN", "program": "dft", "energy_above_hull_meV_per_atom": 108, "magnetic_order": "none"}, "run_times": {"this_property": ["HSE06 single point (11 atoms, 3×3×3 k-mesh): 10 s on 16 vCPUs (AMD EPYC).", "HSE06 DFPT permittivity and Born charges with their ground state (11 atoms, 3×3×3 k-mesh, further k-points of its own for the field's response): 22 s on 16 vCPUs (AMD EPYC).", "Together these used 8.5 vCPU-minutes."]}}